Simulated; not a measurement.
{"formula": "B6As", "space_group": "R-3m", "property": "dielectric response", "method": {"name": "r²SCAN perturbation theory, at 0 K", "program": "dft", "known_error": "In our tests against measurements, in r²SCAN, electronic permittivities of main-group and closed-shell compounds were typically 4% too high (65 crystals), and static ones under 20 were 4% off (85, mostly measured at room temperature)."}, "notes": ["The indices and the reflectance, at normal incidence, hold well below the gap and above the vibrations, and the polarisability is by Clausius and Mossotti's relation. A single permittivity is a mean over directions, and the single index and the reflectance follow from the mean electronic permittivity. The principal indices are listed lowest first, and the birefringence is their spread.", "Tensors have x along a and y in the plane of a and b, and a Born tensor is that of the atom at its site's listed position, with a row for each direction of the field. An element's sites are numbered in the structure's order.", "The listed frequencies are harmonic, at Γ and transverse, with each degenerate set given once. Stability away from Γ wasn't calculated.", "The remaining notes are on the crystal's structure and ground state.", "The gap in r²SCAN is typically 20 to 30% too narrow, by our tests."], "caution": "Some of these results are doubtful; see the notes after them.", "values": {"static_permittivity": 7.75, "electronic_permittivity": 7.4, "ionic_permittivity": 0.35, "refractive_index": 2.72, "principal_refractive_indices": [2.713, 2.713, 2.738], "birefringence": 0.025, "reflectance_below_the_gap": 0.214, "electronic_polarisability_Å3_per_formula_unit": 10.5, "static_permittivity_tensor": [[7.55, 0, 0], [0, 7.55, 0], [0, 0, 8.16]], "electronic_permittivity_tensor": [[7.36, 0, 0], [0, 7.36, 0], [0, 0, 7.49]], "born_charges_e": [{"site": "B1", "mean": -0.1, "tensor": [[-0.05, -0.15, -0.23], [-0.15, -0.23, 0.13], [-0.31, 0.18, -0.02]]}, {"site": "B2", "mean": -0.21, "tensor": [[0.13, -0.43, 0.12], [-0.43, -0.36, -0.07], [0.32, -0.19, -0.39]]}, {"site": "As", "mean": 0.92, "tensor": [[0.76, 0, 0], [0, 0.76, 0], [0, 0, 1.24]]}], "infrared_active_frequencies_cm-1": [239, 381, 475, 586, 591, 756, 799, 843, 909, 981], "permittivity_that_each_adds": [0.18, 0.06, 0.01, 0.01, 0.01, 0.01, 0.0, 0.01, 0.02, 0.03], "other_optical_frequencies_cm-1": [242, 307, 422, 515, 557, 634, 687, 737, 749, 802, 803, 892, 973, 974, 994, 1022], "highest_polar_longitudinal_frequency_cm-1": 984}, "structure": {"cell": {"a": 6.132, "c": 11.896}, "sites": [["B", "18h", 0.1033, 0.8967, 0.3816], ["B", "18h", 0.1503, 0.8497, 0.5279], ["As", "6c", 0, 0, 0.1004]], "relaxed_in": "r²SCAN", "starting_structure": "a calculated one from the Materials Project"}, "ground_state": {"method": "r²SCAN", "program": "dft", "energy_above_hull_meV_per_atom": 0, "magnetic_order": "none"}, "notes_on_the_results": {"notes": ["The k-mesh may be coarse for the vibrations. It wasn't refined further, since a small error in their forces would change the static permittivity by under 4%.", "Of the 0.35 that the ions add to the mean permittivity, 0.18 comes from the vibration at 239 cm⁻¹ (kinetic energy 54% B and 46% As), 0.06 from that at 381 cm⁻¹ (60% B and 40% As) and 0.03 from that at 981 cm⁻¹ (99% B). The polar vibrations' mean frequency, weighted by what each adds and taken over inverse squares, is 302 cm⁻¹.", "The lowest optical vibration's kinetic energy is 54% B and 46% As, and the highest one's 100% B.", "The structure's symmetry forbids piezoelectricity."]}, "run_times": {"this_property": ["r²SCAN DFPT Γ-point phonons, permittivity and Born charges with their ground state (14 atoms, 5×5×5 k-mesh, 5×5×5 k-mesh for the density and further k-points of its own for the field's response): 18 s on 16 vCPUs (AMD EPYC)."]}}